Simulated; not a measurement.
{"formula": "C16H18O2", "space_group": "Fdd2", "property": "relaxed structure and formation energy", "method": {"name": "r²SCAN+rVV10", "program": "dft", "known_error": "On molecular and organic crystals with hydrogen in our tests, none with a Hubbard U, it put 14 formation energies 0.1 eV per atom below their measured enthalpies, and made volumes 5% too small, on average. Its competing phases and elements may have used any of our builds. Put on one zero, their energies agreed within 0.13 meV per atom in nine of ten, but about one magnetic run in fifty ended in another state."}, "notes": ["The hull is built from a list of measured and predicted phases of these elements, in the same method. Most of those were relaxed by a learned potential and then loosely by DFT, which in a few left the potential's cell as it was.", "The formation energy leaves out zero-point energy, which matters with so much hydrogen.", "The cohesive energy is relative to free atoms, and not to free molecules.", "An organic compound can lie far above the hull and still keep, since its bonds change only over high barriers.", "The groups are judged by their atoms' distances, and leave out bonds to metals.", "A label such as C1 counts that element's sites, in the structure's order.", "The formation energy is relative to graphite, H₂ molecules and O₂ molecules.", "Our list of phases has no other structure of this formula, so none was compared.", "In a crystal of molecules, the gap in r²SCAN+rVV10 was typically 35 to 45% narrower than by G₀W₀ in our tests."], "structure": {"cell": {"a": 15.108, "b": 19.649, "c": 8.575}, "sites": [["C", "16b", 0.0268, 0.1921, 0], ["C", "16b", 0.046, 0.4875, 0.2421], ["C", "16b", 0.0569, 0.3944, 0.8743], ["C", "16b", 0.0614, 0.2301, 0.1227], ["C", "16b", 0.0672, 0.3325, 0.5034], ["C", "16b", 0.0803, 0.447, 0.1206], ["C", "16b", 0.0818, 0.1755, 0.8744], ["C", "16b", 0.1012, 0.002, 0.8676], ["H", "16b", 0.0012, 0.3883, 0.7951], ["H", "16b", 0.0198, 0.243, 0.2212], ["H", "16b", 0.0553, 0.1448, 0.7803], ["H", "16b", 0.0709, 0.3855, 0.5417], ["H", "16b", 0.0746, 0.0328, 0.9616], ["H", "16b", 0.0828, 0.3443, 0.9062], ["H", "16b", 0.097, 0.3315, 0.3874], ["H", "16b", 0.1093, 0.4239, 0.8178], ["H", "16b", 0.1075, 0.3023, 0.5833], ["O", "16b", 0.0227, 0.4295, 0.0063]], "relaxed_in": "r²SCAN+rVV10", "before_relaxation": {"source": "a measured one from the Crystallography Open Database", "space_group": "Fdd2", "cell": {"a": 15.146, "b": 20.251, "c": 8.684}, "sites": [["C", "16b", 0.0278, 0.1936, 0], ["C", "16b", 0.0463, 0.4879, 0.243], ["C", "16b", 0.054, 0.396, 0.8829], ["C", "16b", 0.0614, 0.2315, 0.1195], ["C", "16b", 0.0667, 0.3288, 0.5011], ["C", "16b", 0.0795, 0.4478, 0.1251], ["C", "16b", 0.0831, 0.1766, 0.8783], ["C", "16b", 0.1017, 0.0031, 0.8652], ["H", "16b", 0.0012, 0.3913, 0.8178], ["H", "16b", 0.0245, 0.2406, 0.2078], ["H", "16b", 0.0613, 0.153, 0.7978], ["H", "16b", 0.0699, 0.3742, 0.5399], ["H", "16b", 0.0762, 0.031, 0.9538], ["H", "16b", 0.0787, 0.3531, 0.9078], ["H", "16b", 0.0904, 0.3271, 0.3962], ["H", "16b", 0.0998, 0.4242, 0.8318], ["H", "16b", 0.1014, 0.2997, 0.568], ["O", "16b", 0.021, 0.43, 0.0138]]}}, "values": {"formation_energy_eV_per_atom": -0.141, "energy_above_hull_meV_per_atom": 162, "cohesive_energy_eV_per_atom": 4.89, "band_gap_eV": 3.55, "gap_is_direct": false, "least_direct_gap_eV": 3.58, "density_g_per_cm3": 1.26, "volume_Å3_per_atom": 8.84, "magnetic_order": "none", "covalent_groups_of_non_metals_per_formula_unit": {"C16H18O2": 1}, "dimensions_of_bonding": 0, "is_polar": true, "nearest_neighbours_Å": {"C–H": 1.08, "C–O": 1.35, "C–C": 1.39}, "neighbours": {"C1 and C2": "3 C at 1.39 to 1.50 Å", "C3": "3 H (2 at 1.09 and 1 at 1.10 Å) and 1 O at 1.42 Å", "C4, C7 and C8": "1 H at 1.08 Å and 2 C at 1.39 to 1.40 Å (C–C–C 120 to 122°)", "C5": "3 H at 1.09 Å and 1 C at 1.50 Å", "C6": "1 O at 1.35 Å and 2 C at 1.39 and 1.41 Å", "H1, H2, H3, H4, H5, H6, H7, H8 and H9": "1 C at 1.08 to 1.10 Å", "O": "2 C at 1.35 and 1.42 Å (118° apart)"}, "lowest_mixture_of_other_formulas": [{"formula": "CH4", "space_group": "I-43m", "share_of_atoms": 0.486, "formation_energy_eV_per_atom": -0.258, "structure_is_from": "the Materials Project"}, {"formula": "C", "share_of_atoms": 0.347}, {"formula": "H2O", "space_group": "R-3", "share_of_atoms": 0.167, "formation_energy_eV_per_atom": -1.067, "structure_is_from": "the Materials Project"}], "energy_above_that_mixture_meV_per_atom": 162}, "measured": ["Measured at 130 K: a = 15.146 Å, b = 20.251 Å and c = 8.684 Å (Lestari et al., CrystEngComm, 2013; COD 7209779). The relaxed volume is 4.4% smaller. In the measured cell, the relaxed fractional coordinates put every atom but H within 0.09 Å of its measured place, and every H within 0.24 Å. A measured place of H is often rough, above all where it was found with X-rays, which hardly see H and put it too near the atom that it is bonded to."], "notes_on_the_results": {"notes": ["DFT reaches this structure both by itself and after a learned potential has taken the relaxation's first steps. No distortion of lower symmetry was looked for, except any that an order of spins or orbitals brings, so the crystal may be unstable against one.", "The strongest bonds, judged by their lengths, form separate C₁₆H₁₈O₂ groups, and the shortest contact between those is H–H at 2.14 Å. Between atoms other than H it is C–C at 3.41 Å.", "No moments survive from a start with parallel spins.", "The band gap is indirect, from Γ to a point near k = (0.53, 0, 0). At their nearest, the two edges' k-points lie 0.22 Å⁻¹ apart. The least direct gap lies at Γ. Here k is in the reciprocal axes of the conventional cell."]}, "run_times": {"relaxation_and_ground_state": ["The learned potential PET-MAD, first guess at the structure, which DFT may not use (72 atoms): 28 s on 4 vCPUs (AMD EPYC).", "r²SCAN+rVV10 single point, 2 runs (72 atoms, spin-polarised): 16 s (16 k-points) and 25 s (3×3×3 k-mesh) on 16 vCPUs.", "r²SCAN+rVV10 relaxation, 5 runs (72 atoms): from 15 s (3×3×3 k-mesh, 2 steps) to 44 s (16 k-points, 15 steps) on 16 vCPUs, summing to 1.9 min.", "r²SCAN+rVV10 single point with band energies, 3 runs (72 atoms, 3×3×3 k-mesh): from 12 s (bands at 8 k-points) to 24 s (bands at 51 k-points) on 16 vCPUs, summing to 58 s.", "Together these used 58 vCPU-minutes."]}}